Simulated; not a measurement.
{"formula": "Sr2HoCu2GaO7", "space_group": "Ima2", "property": "electric field gradients and quadrupole couplings", "method": {"name": "r²SCAN+U (U = 3 eV on Cu)", "program": "our DFT code", "known_error": "In our tests on 74 crystals, none a known magnet or with a U, 83 quadrupole couplings lay typically 10% from the measured ones, but small ones can be far off, and in four salts with nearly degenerate d orbitals Fe's Mössbauer splittings were mostly 1.6 to 3 times too large."}, "notes": ["The gradients are for atoms at rest. Vzz is the tensor's principal value of largest size. A coupling is the size of eQVzz/h, for the isotope's tabulated quadrupole moment Q (Stone, IAEA, INDC(NDS)-0833, 2021). A site's number counts its element's sites in the structure's order.", "The gradients are those of the magnetic state, whose order, uneven filling of the orbitals or slight distortion can give a site a gradient or an asymmetry that the structure's symmetry forbids. Where it makes a site's atoms differ, the largest is given. An NQR line leaves out the hyperfine field of that order, which would split it.", "Any hyperfine field from the 4f moments of Ho is left out.", "The remaining notes are on the crystal's structure and ground state.", "Ho is calculated as trivalent, with its 4f electrons held in the core, so their moment and levels are left out. Its PAW file is pslibrary's, regenerated with an added f projector that was set by agreement with VASP.", "In our tests on ten oxides and oxychlorides of divalent Cu, the gap in r²SCAN with a U missed measured ones by 0.4 eV on average, and was from 1.0 too narrow to 0.4 too wide.", "r²SCAN+U can choose the wrong magnetic order, or give one to a crystal that really has none."], "caution": "Some of these results are doubtful; see the notes after them.", "values": {"sites": {"Sr": {"Vzz_1e21_V_per_m2": -3.32, "asymmetry": 0.44, "isotope": "87Sr", "quadrupole_coupling_size_MHz": 24.5, "highest_NQR_line_MHz": 4.02}, "Ho": {"Vzz_1e21_V_per_m2": null}, "Cu": {"Vzz_1e21_V_per_m2": -9.37, "asymmetry": 0.05, "Vzz_axis": "along a", "isotope": "63Cu", "quadrupole_coupling_size_MHz": 49.9, "highest_NQR_line_MHz": 24.9}, "Ga": {"Vzz_1e21_V_per_m2": -9.32, "asymmetry": 0.21, "isotope": "69Ga", "quadrupole_coupling_size_MHz": 38.5, "highest_NQR_line_MHz": 19.4}, "O1": {"Vzz_1e21_V_per_m2": 6.81, "asymmetry": 0.85, "isotope": "17O", "quadrupole_coupling_size_MHz": 4.21, "highest_NQR_line_MHz": 1.14}, "O2": {"Vzz_1e21_V_per_m2": 9.31, "asymmetry": 0.21, "isotope": "17O", "quadrupole_coupling_size_MHz": 5.76, "highest_NQR_line_MHz": 1.71}, "O3": {"Vzz_1e21_V_per_m2": 9.39, "asymmetry": 0.23, "isotope": "17O", "quadrupole_coupling_size_MHz": 5.82, "highest_NQR_line_MHz": 1.73}, "O4": {"Vzz_1e21_V_per_m2": 7.25, "asymmetry": 0.16, "isotope": "17O", "quadrupole_coupling_size_MHz": 4.49, "highest_NQR_line_MHz": 1.34}}}, "structure": {"cell": {"a": 22.831, "b": 5.464, "c": 5.374}, "sites": [["Sr", "8c", 0.1505, 0.0153, 0], ["Ho", "4a", 0, 0, 0.0024], ["Cu", "8c", 0.0718, 0.5007, 0.0035], ["Ga", "4b", 0.25, 0.5702, 0.9602], ["O", "4b", 0.25, 0.6172, 0.6104], ["O", "8c", 0.0613, 0.2408, 0.2446], ["O", "8c", 0.0636, 0.7592, 0.763], ["O", "8c", 0.1759, 0.0419, 0.5247]], "relaxed_in": "r²SCAN+U (U = 3 eV on Cu)", "starting_structure": "a calculated one from the Materials Project"}, "ground_state": {"method": "r²SCAN+U", "program": "our DFT code", "energy_above_hull_meV_per_atom": 0, "magnetic_order_without_4f_moments": "antiferromagnetic"}, "notes_on_the_results": {"notes": ["In 10²¹ V/m², Vzz comes out as −5.53 (asymmetry 0.21) at Ho. That isn't given as a value, since the 4f electrons are frozen as a round shell, which leaves out their own gradient.", "Among the atoms of Cu, Vzz lies along 4 different directions.", "By Löwdin's projections, Cu's d orbitals hold 9.32 electrons, and dxy + dx²−y² − (dxz + dyz)/2 − dz² is −0.55, with z along the axis of Vzz. These counts move charge from anions to cations, so they compare only between sites with like neighbours, and to about 0.03 electron. A positive imbalance makes Vzz more positive, but uneven p orbitals, which aren't counted, often outweigh it.", "Where the asymmetry is near 1, Vzz's sign and axis say little.", "The remaining notes are on the crystal's structure and ground state.", "The electrons with a U may settle in several states, and this is the lowest that a search found in this cell."]}, "run_times": {"this_property": ["Our DFT code, r²SCAN+U single point with electric field gradients (26 atoms, 147 k-points, spin-polarised): 85 s on 16 vCPUs (AMD EPYC).", "Our DFT code, r²SCAN+U single point (26 atoms, 147 k-points, spin-polarised): 2.9 min on 16 vCPUs (AMD EPYC).", "Together these used 69 vCPU-minutes."]}}